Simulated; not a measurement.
{"title": "HF breaking the Si–N back bond (to *N) of (*N)₂(*NH)SiF, with a second HF as the proton's relay, on β-Si₃N₄(0001) with 6.0 OH and 6.0 NH per nm²", "sort": "cleavage of a back bond", "process": "chemical etching, by neutral molecules or atoms in a vacuum, with no ions, light or solvent", "equation": "(*N)₂(*NH)SiF + HF(g) + HF(g) → (*N)(*NH)SiF₂ + *NH + HF(g)", "notation": "A star marks an atom that is bound to the rest of the solid, a dot a dangling bond, and (g) one molecule or atom in the gas.", "surface": "β-Si₃N₄(0001) with 6.0 OH and 6.0 NH per nm². On the reacting Si atom, F took the place of OH.", "molecules": ["HF, hydrogen fluoride"], "series": [{"series": "A molecule breaks one of a surface atom's bonds (the etchant: HF; the surface: β-Si₃N₄(0001) with 6.0 OH and 6.0 NH per nm²; the site: 1; the bond: to *N (a back bond); the atom's end groups: F; the atom's bonds to the solid: 3)", "what_changes": "the proton's relay", "here": "HF"}, {"series": "A molecule breaks one of a surface atom's bonds (the etchant: HF; the proton's relay: HF; the surface: β-Si₃N₄(0001) with 6.0 OH and 6.0 NH per nm²; the site: 1; the atom's end groups: F; the atom's bonds to the solid: 3; the kind of bond: one to the solid)", "what_changes": "the bond", "here": "to *N (a back bond)"}, {"series": "A molecule breaks one of a surface atom's bonds (the etchant: HF; the proton's relay: HF; the surface: β-Si₃N₄(0001) with 6.0 OH and 6.0 NH per nm²; the site: 1; the bond: to *N (a back bond); the atom's bonds to the solid: 3)", "what_changes": "the atom's end groups", "here": "F"}, {"series": "A molecule breaks one of a surface atom's bonds (the etchant: HF; the proton's relay: HF; the atom's end groups: F; the atom's bonds to the solid: 3; the kind of bond: one to the solid)", "what_changes": "the surface and its site, and where an atom has unlike bonds the one that breaks", "here": "β-Si₃N₄(0001) with 6.0 OH and 6.0 NH per nm²; site 1; (*N)₂(*NH)SiF; bond to *N (a back bond)"}, {"series": "A molecule breaks one of a surface atom's bonds (the etchant: HF; the proton's relay: HF; the surface: β-Si₃N₄(0001) with 6.0 OH and 6.0 NH per nm²; the site: 1; the atom's end groups at first: F; the kind of bond: one to the solid; the earlier steps' gas: HF)", "what_changes": "the number of earlier steps on that atom, and where an atom has unlike bonds the one that breaks", "here": "0, (*N)₂(*NH)SiF, bond to *N (a back bond)"}], "method": {"slab": "The slab was cut from the bulk crystal, with five atomic planes. Its lowest layers are held at the bulk's places, and their cut bonds are capped with H. Its top was annealed with the learned potential PET-MAD-S 1.6, and r²SCAN+rVV10 then chose among several forms. For this record DFT relaxed all but the 60 held atoms of the slab's 149 (Si₄₅N₆₀H₃₅O₈F), in a periodic cell of 13.16 by 13.16 Å at 120° (1.50 nm²) that is 25 Å high. The cell's sides and the held atoms' places were set beforehand, with our DFT code, another plane-wave PAW code.", "dft": "Plane-wave PAW DFT in VASP 6.6.1, with a cutoff of 500 eV, the Γ point alone, Gaussian smearing of 0.01 eV and a dipole correction. Each gas is one molecule in a box, at the same cutoff. The PAW datasets are VASP's F_GW_new, H_GW, N_GW_new, O_GW_new and Si, whose projectors are applied in real space on slabs. Structures were converged on r²SCAN+rVV10's own forces, to 0.03 eV/Å unless a doubt says otherwise, by our optimiser, in which a learned potential only chooses the next point. Each energy is then a single point from a fresh start, with its total moment held at a whole number. Where a closed shell on a slab had orbitals that polarise easily, or a narrow gap, a start with opposed moments was tried too, and a triplet if that won, if the gap was narrow or, in r²SCAN+rVV10, if one atom had filled and empty levels close together. A molecule with a small gap was tried at other total moments. Other methods began from r²SCAN+rVV10's moments, and on a slab kept an open shell's total. The lowest state is given, and that search can miss a lower one. The values in HSE06-D3(BJ), rev-vdW-DF2 and RPBE are such single points on r²SCAN+rVV10's structures, and not those methods' own minima or saddles. RPBE has no dispersion term, so can put a state that dispersion binds, as it does a large adsorbed molecule, far too high. Short launches in RPBE start each run, seed its spins, and print the charges of r²SCAN+rVV10's orbitals, which they then hold still. Their energies and forces, of which VASP can warn, aren't used. HSE06's exact exchange is on VASP's coarser grid (PRECFOCK = Fast), which by an estimate puts about 1% of such cases off by 0.02 to 0.05 eV, or over 10% of a small value.", "search": "Paths were searched with the potential PET-MAD (PET-MAD-S 1.6, learned from r²SCAN without spin), with D3(BJ) added. From 2 choices of reacting atoms it relaxed 178 poses with the bonds half made, tried to climb from 14 of them to saddles, and drove the bonds from 16 other starts, and found 12 paths, repeats included. 6 of the lowest paths were then tried in DFT. The record gives one that runs downhill from the gas if there is one, and otherwise the lowest, preferring those without side reactions. Each saddle has a negative curvature in DFT, and was followed down on both sides. A lower path, or another reaction altogether, may exist. Any barrier between the gas and the path's start wasn't searched for in DFT. Beside those counts, a second search from 24 new starts, with another learned potential, offered DFT two further paths. The path that is given came from it. The lowest product was also sought by a second search, from new starts. Adsorbed forms were then sought again, by 236 relaxations on PET-MAD, this time also keeping those in which a proton passes to a base. DFT relaxed none of the new forms. DFT also relaxed an adsorbed form that an earlier search had met on this surface, for this step or another. That gave the adsorbed complex.", "clusters": "A value “on a cluster” is the slab's in HSE06-D3(BJ), plus the named method's less HSE06-D3(BJ)'s on H12F3N3Si3, which is cut from each structure around the reacting atoms, with H on its 9 cut bonds. A gas is its own cluster. Those runs are PySCF's, all-electron and scalar-relativistic (X2C), with density fitting and no counterpoise correction. The functionals are in x2c-TZVPPall with added diffuse functions, and the VV10 and rVV10 terms are evaluated on densities that were converged without them. CCSD(T) is on restricted Hartree–Fock orbitals in x2c-TZVPPall, with a frozen core, and without the empty natural orbitals that MP2 and HSE06 hardly fill. MP2 adds those orbitals and the step to x2c-QZVPPall with diffuse functions, without extrapolating. Whatever the cluster leaves out, such as most of a molecule's binding by dispersion, stays the hybrid's. As a test of the cut, the change from r²SCAN+rVV10 to HSE06-D3(BJ) in the barrier differs by 0.04 eV between cluster and slab, or 3% of that value. In six steps of deposition, ωB97M-V's values on a cluster lay a mean 0.07 eV (6%) from its values on the whole slab in our DFT code, mostly binding more, and 0.19 eV (25%) for one adsorption.", "zero_point_terms": "They are harmonic, from the vibrations of 12 atoms at and around the reacting bonds, with all the others held. DFT's are from central differences of 0.03 Å, which soften the turning of an X–H, so that a free H₂'s or HF's reads up to about 200i cm⁻¹. "}, "known_errors": ["Where 17 saddles from the same search were set against experiments, mostly for small molecules on silicon and metals, r²SCAN+rVV10's energy from the gas was off by 0.38 eV on average (70% of their mean size), and too low in 16. Against seven measured activation energies of eliminations from silanes, halodisilanes and germanes in the gas, r²SCAN+rVV10 with zero-point terms was off by 0.18 eV on average (8%), and missed our mark on the changes between like reactions (0.28 eV off, or about 100% of their mean size). On those molecules ωB97M-V (7%) and CCSD(T) (5%) met our marks. The highest step of one atom's removal didn't predict the measured activation energies of eight whole etches of Si and SiO₂, and missed our mark. Three of those, all by halogens or their atoms, had a stage for which no path to a stable product was found, and the other five were off by 0.8 eV on average (about 80%). These checks, and any counts of repeated searches, are from calculations in our DFT code, another code. The quickest 26 of 28 steps that were searched afresh in both codes had the same sort of outcome, though in one a search found only a part of the path. Their r²SCAN+rVV10 barriers and other energies differed by a mean 0.018 eV (under 2%), and by at most 0.05 eV but for two reaction energies (0.13 and 0.28 eV), whose searches probably found different products. The other 2 weren't compared.", "In a random 44 steps with a whole barrier, a harder search from another seed moved that by a mean 0.04 eV (3%), and lowered no highest saddle by over 0.05 eV, but in two it found only a barrier 0.3 or 0.5 eV (5 or 48%) higher. Of eight with a partial or stray path, it lowered one by 1.05 eV (75% of those barriers' mean). Of 11 with no barrier, it gave a saddle in one. ", "Energies are electronic ones, extrapolated to no smearing, with no zero-point, thermal or entropy terms and no spin–orbit coupling. They hold for this slab and coverage, and the slab's size wasn't varied for this case.", "A lower adsorbed form may still lie nearby. "], "reacting_bonds": {"mechanism_searched": "The reacting Si atom gains F, and the N atom from which it parts gains H. The proton goes by way of a second HF, which takes it and gives up one of its own.", "site_and_mechanism": "by a relay", "bonds_to_form": ["Si85–F150", "F152–H151", "N94–H153"], "bonds_to_break": ["F150–H151", "F152–H153", "Si85–N94"]}, "outcome": "Two saddles were found on the path.", "values": [{"quantity": "barrier", "definition": "The energy of saddle 1 less that of the adsorbed complex. It's the path's largest rise from a minimum to a later saddle. The path itself starts 0.31 eV above the latter, and no barrier between those two was calculated.", "eV": {"r²SCAN+rVV10": 1.2, "CCSD(T) on a cluster": 1.42, "HSE06-D3(BJ)": 1.35, "rev-vdW-DF2": 1.17, "RPBE": 1.37, "ωB97M-V on a cluster": 1.31}, "agreement": "The slab's 3 methods with dispersion span 0.18 eV, or 15% of r²SCAN+rVV10's value.", "zero_point_term_to_add_eV": {"r²SCAN+rVV10": -0.01}}, {"quantity": "saddle's energy from the gas", "definition": "The energy of saddle 1 less that of the reactants apart. It's negative where the saddle lies below the gas's level.", "eV": {"r²SCAN+rVV10": 0.01, "CCSD(T) on a cluster": 0.49, "HSE06-D3(BJ)": 0.32, "rev-vdW-DF2": 0.1, "RPBE": 0.86, "ωB97M-V on a cluster": 0.31}, "agreement": "The slab's 3 methods with dispersion agree on the sign, and span 0.31 eV.", "zero_point_term_to_add_eV": {"r²SCAN+rVV10": 0.13}}, {"quantity": "reverse barrier", "definition": "The energy of saddle 1 less that of the path's end. It's the largest such rise on the way back from the path's end.", "eV": {"r²SCAN+rVV10": 0.44, "CCSD(T) on a cluster": 0.65, "HSE06-D3(BJ)": 0.47, "rev-vdW-DF2": 0.25, "RPBE": 0.18, "ωB97M-V on a cluster": 0.56}, "agreement": "The slab's 3 methods with dispersion span 0.22 eV, or 50% of r²SCAN+rVV10's value.", "zero_point_term_to_add_eV": {"r²SCAN+rVV10": -0.03}}, {"quantity": "adsorption energy", "definition": "The energy of the adsorbed complex less that of the reactants apart. It's negative where the gas binds, before it reacts. Only places near the reacting sites were searched.", "eV": {"r²SCAN+rVV10": -1.19, "CCSD(T) on a cluster": -0.92, "HSE06-D3(BJ)": -1.04, "rev-vdW-DF2": -1.06, "RPBE": -0.51, "ωB97M-V on a cluster": -1.0}, "agreement": "The slab's 3 methods with dispersion agree on the sign, and span 0.15 eV, or 13% of r²SCAN+rVV10's value. RPBE, without dispersion, has the same sign as r²SCAN+rVV10.", "zero_point_term_to_add_eV": {"r²SCAN+rVV10": 0.14}}, {"quantity": "reaction energy", "definition": "The energy of the products apart less that of the reactants apart. It's negative where the step releases energy. The surface after was relaxed from this path's end, and may not be in its lowest form.", "eV": {"r²SCAN+rVV10": -0.13, "CCSD(T) on a cluster": 0.06, "HSE06-D3(BJ)": 0.07, "rev-vdW-DF2": 0.09, "RPBE": 0.72, "ωB97M-V on a cluster": -0.01}, "agreement": "The slab's 3 methods with dispersion disagree on the sign, and span 0.22 eV, or 169% of r²SCAN+rVV10's value. RPBE, without dispersion, has the opposite sign to r²SCAN+rVV10. CCSD(T) on a cluster has the opposite sign to r²SCAN+rVV10.", "zero_point_term_to_add_eV": {"r²SCAN+rVV10": 0.11}}, {"quantity": "reaction energy to the lowest product found", "definition": "The same equation's energy, to the lowest product of a separate search over sites and conformers, which a learned potential proposed and DFT relaxed. No path to that product was calculated. This case's series take this value. Its route or site: by a relay. In it N79 is bonded to H153, Si43 and Si67; Si85 is bonded to F150, F149, N94 and N99; F150 is bonded to Si85; H153 is bonded to N79.", "eV": {"r²SCAN+rVV10": -0.28, "HSE06-D3(BJ)": -0.1, "rev-vdW-DF2": -0.14, "RPBE": 0.12}, "agreement": "The slab's 3 methods with dispersion agree on the sign, and span 0.18 eV, or 64% of r²SCAN+rVV10's value. RPBE, without dispersion, has the opposite sign to r²SCAN+rVV10."}, {"quantity": "reaction energy before anything leaves", "definition": "The energy of the path's end less that of the reactants apart.", "eV": {"r²SCAN+rVV10": -0.43, "CCSD(T) on a cluster": -0.16, "HSE06-D3(BJ)": -0.16, "rev-vdW-DF2": -0.15, "RPBE": 0.68, "ωB97M-V on a cluster": -0.25}, "agreement": "The slab's 3 methods with dispersion agree on the sign, and span 0.28 eV, or 65% of r²SCAN+rVV10's value. RPBE, without dispersion, has the opposite sign to r²SCAN+rVV10.", "zero_point_term_to_add_eV": {"r²SCAN+rVV10": 0.16}}, {"quantity": "desorption energy of what leaves", "definition": "The energy of the products apart less that of the path's end. It includes the surface's relaxation afterwards, and no barrier to it was searched for. In r²SCAN+rVV10 its surface after the step lies 0.16 eV above the lowest product found, so a better way to the gas may need up to that much less.", "eV": {"r²SCAN+rVV10": 0.3, "CCSD(T) on a cluster": 0.22, "HSE06-D3(BJ)": 0.22, "rev-vdW-DF2": 0.24, "RPBE": 0.04, "ωB97M-V on a cluster": 0.25}, "agreement": "The slab's 3 methods with dispersion agree on the sign, and span 0.08 eV, or 27% of r²SCAN+rVV10's value. RPBE, without dispersion, has the same sign as r²SCAN+rVV10.", "zero_point_term_to_add_eV": {"r²SCAN+rVV10": -0.05}}], "rate_constants": {"about": "log₁₀ of rates in s⁻¹ over one saddle at one site, by harmonic transition-state theory. Each takes its method's energies, and r²SCAN+rVV10's quantum vibrations of the atoms that the zero-point terms cover, with those under 50 cm⁻¹ raised to that. The spread is that of the methods with dispersion. It isn't the whole error, since tunnelling, other paths, anharmonic motion and the other atoms' entropy are left out. None is given where a barrier is too low for the theory, or from a molecule that the method binds by under 3kT. They haven't been checked against measurements, and aren't rates of growth or etching.", "tables": [{"of": "From the adsorbed complex over saddle 1. The molecule can desorb instead, so this doesn't rank gases by how readily they react.", "rates": [{"celsius": 25, "log10_per_second": {"r²SCAN+rVV10": -8.0, "CCSD(T) on a cluster": -11.7, "HSE06-D3(BJ)": -10.7, "rev-vdW-DF2": -7.5, "RPBE": -11.0, "ωB97M-V on a cluster": -9.9}, "spread_in_decades": 4.2}, {"celsius": 250, "log10_per_second": {"r²SCAN+rVV10": 0.5, "CCSD(T) on a cluster": -1.7, "HSE06-D3(BJ)": -1.0, "rev-vdW-DF2": 0.7, "RPBE": -1.2, "ωB97M-V on a cluster": -0.6}, "spread_in_decades": 2.4}, {"celsius": 600, "log10_per_second": {"r²SCAN+rVV10": 4.9, "CCSD(T) on a cluster": 3.6, "HSE06-D3(BJ)": 4.0, "rev-vdW-DF2": 5.1, "RPBE": 3.9, "ωB97M-V on a cluster": 4.3}, "spread_in_decades": 1.5}]}, {"of": "Backwards from the path's end over saddle 1. The molecule can desorb instead, so this doesn't rank gases by how readily they react.", "rates": [{"celsius": 25, "log10_per_second": {"r²SCAN+rVV10": 5.0, "CCSD(T) on a cluster": 1.4, "HSE06-D3(BJ)": 4.4, "rev-vdW-DF2": 8.1, "RPBE": null, "ωB97M-V on a cluster": 2.9}, "spread_in_decades": 6.7}, {"celsius": 250, "log10_per_second": {"r²SCAN+rVV10": 7.6, "CCSD(T) on a cluster": 5.6, "HSE06-D3(BJ)": 7.3, "rev-vdW-DF2": 9.4, "RPBE": null, "ωB97M-V on a cluster": 6.4}, "spread_in_decades": 3.8}, {"celsius": 600, "log10_per_second": {"r²SCAN+rVV10": 8.9, "CCSD(T) on a cluster": null, "HSE06-D3(BJ)": null, "rev-vdW-DF2": null, "RPBE": null, "ωB97M-V on a cluster": null}}]}]}, "states": {"about": "All of these are r²SCAN+rVV10's, unless a key names another method. An atom's number is its place in the cell, and a bonded neighbour is any atom within about 1.3 times the sum of the covalent radii, which at a saddle can be a mere contact. Energies count from the surface before the step, with any arriving gas far away. An imaginary wavenumber is from DFT's curvature along a direction that the optimiser's model gave, so its size is roughly a lower limit. Stiff vibrations are the harmonic ones above 1300 cm⁻¹, of the atoms around the reacting bonds alone. A slab's gap and edges are those of the whole thin slab at its k-points, surface states and underside included, so they aren't the material's own. Where a molecule has no bound empty level, its LUMO is a state of its box. The dipole is the whole cell's, and is positive where its positive end is on top. Bader's charges are from VASP's smooth valence density, in basins that critic2 found, and in tests lay up to 0.23 e from those of our DFT code (about 6% of Si's, and 10% of H's). ", "in_order": [{"state": "the surface before the step", "is": "a minimum", "lengths_Å": {"Si85–N94": 1.71}, "stiff_vibrations_per_cm": [3399], "bonded_neighbours_Å": {"Si85": "F149 1.60, N99 1.71, N94 1.71, N79 1.72", "N94": "Si85 1.71, Si88 1.72, Si91 1.72"}, "bader_charges_e": {"Si85": 3.15, "N94": -2.31}, "gap_eV": {"r²SCAN+rVV10": 4.62, "HSE06-D3(BJ)": 4.99}, "band_edges_from_the_vacuum_eV": {"r²SCAN+rVV10": {"highest_filled": -6.56, "lowest_empty": -1.94}, "HSE06-D3(BJ)": {"highest_filled": -7.22, "lowest_empty": -2.22}}, "dipole_e_Å": -1.18}, {"state": "the first arriving gas", "is": "a molecule of HF", "lengths_Å": {"F150–H151": 0.92}, "stiff_vibrations_per_cm": [4055], "bonded_neighbours_Å": {"F150": "H151 0.92", "H151": "F150 0.92"}, "bader_charges_e": {"F150": -0.77, "H151": 0.77}, "homo_lumo_gap_eV": {"r²SCAN+rVV10": 9.72, "HSE06-D3(BJ)": 10.73}}, {"state": "the second arriving gas", "is": "a molecule of HF", "lengths_Å": {"F152–H153": 0.92}, "stiff_vibrations_per_cm": [4055], "bonded_neighbours_Å": {"F152": "H153 0.92", "H153": "F152 0.92"}, "bader_charges_e": {"F152": -0.77, "H153": 0.77}, "homo_lumo_gap_eV": {"r²SCAN+rVV10": 9.72, "HSE06-D3(BJ)": 10.73}}, {"state": "the adsorbed complex", "is": "a minimum off the path, the lowest that was found with the gas whole, which may lie at another site", "energy_eV": -1.19, "lengths_Å": {"F152–H151": 3.15, "F150–H151": 1.0, "F152–H153": 0.96, "H151–O143": 1.42, "F152–H141": 1.9}, "stiff_vibrations_per_cm": [2483, 3248, 3449], "bonded_neighbours_Å": {"H141": "O138 0.97", "O143": "H146 1.00, Si91 1.66", "F150": "H151 1.00", "H151": "F150 1.00", "F152": "H153 0.96", "H153": "F152 0.96"}, "bader_charges_e": {"H141": 0.68, "O143": -1.48, "F150": -0.79, "H151": 0.75, "F152": -0.81, "H153": 0.8, "sum over the atoms from the gas": -0.06}, "gap_eV": {"r²SCAN+rVV10": 4.63, "HSE06-D3(BJ)": 5.03}, "dipole_e_Å": -1.18}, {"state": "the path's start", "is": "a minimum", "energy_eV": -0.87, "lengths_Å": {"Si85–F150": 3.46, "F152–H151": 1.61, "N94–H153": 1.87, "F150–H151": 0.95, "F152–H153": 0.95, "Si85–N94": 1.74}}, {"state": "saddle 1", "is": "a saddle", "energy_eV": 0.01, "lengths_Å": {"Si85–F150": 2.26, "F152–H151": 1.06, "N94–H153": 1.1, "F150–H151": 1.25, "F152–H153": 1.48, "Si85–N94": 1.83}, "angles_deg": {"H151–F150–Si85": 101, "N94–Si85–F150": 88, "F150–H151–F152": 161, "H153–F152–H151": 86, "F152–H153–N94": 170, "Si85–N94–H153": 101}, "stiff_vibrations_per_cm": [1304, 1456, 1798, 2379, 3474], "bonded_neighbours_Å": {"Si85": "F149 1.61, F150 2.26, N99 1.68, N79 1.76, N94 1.83", "N94": "H153 1.10, Si88 1.81, Si91 1.82, Si85 1.83", "F150": "H151 1.25, Si85 2.26", "H151": "F152 1.06, F150 1.25", "F152": "H151 1.06", "H153": "N94 1.10"}, "bader_charges_e": {"Si85": 3.14, "N94": -2.15, "F150": -0.8, "H151": 0.75, "F152": -0.78, "H153": 0.58}, "gap_eV": {"r²SCAN+rVV10": 4.64, "HSE06-D3(BJ)": 5.01}, "dipole_e_Å": -1.55}, {"state": "intermediate 1", "is": "a minimum", "energy_eV": -0.21, "lengths_Å": {"Si85–F150": 1.77, "F152–H151": 0.95, "N94–H153": 1.05, "F150–H151": 1.57, "F152–H153": 1.82, "Si85–N94": 1.87}}, {"state": "saddle 2", "is": "a saddle", "energy_eV": -0.1, "lengths_Å": {"Si85–F150": 1.74, "F152–H151": 0.94, "N94–H153": 1.04, "F150–H151": 1.78, "F152–H153": 2.08, "Si85–N94": 1.96}, "angles_deg": {"H151–F150–Si85": 99, "N94–Si85–F150": 124, "F150–H151–F152": 146, "H153–F152–H151": 104, "F152–H153–N94": 143, "Si85–N94–H153": 99}, "stiff_vibrations_per_cm": [3234, 3493, 3715], "bonded_neighbours_Å": {"Si85": "F149 1.68, F150 1.74, N99 1.73, N79 1.76, N94 1.96", "N94": "H153 1.04, Si91 1.83, Si88 1.83, Si85 1.96", "F150": "Si85 1.74", "H151": "F152 0.94", "F152": "H151 0.94", "H153": "N94 1.04"}, "bader_charges_e": {"Si85": 3.17, "N94": -2.04, "F150": -0.86, "H151": 0.78, "F152": -0.79, "H153": 0.51}, "gap_eV": {"r²SCAN+rVV10": 4.64, "HSE06-D3(BJ)": 5.01}, "dipole_e_Å": -1.21}, {"state": "the path's end", "is": "a minimum", "energy_eV": -0.43, "lengths_Å": {"Si85–F150": 1.61, "F152–H151": 0.93, "N94–H153": 1.01, "F150–H151": 2.63, "F152–H153": 3.6, "Si85–N94": 2.91}, "stiff_vibrations_per_cm": [3518, 3521, 3873], "bonded_neighbours_Å": {"Si85": "F150 1.61, F149 1.62, N99 1.67, N79 1.70", "N94": "H153 1.01, Si91 1.71, Si88 1.71", "F150": "Si85 1.61", "H151": "F152 0.93", "F152": "H151 0.93", "H153": "N94 1.01"}, "bader_charges_e": {"Si85": 3.18, "N94": -1.99, "F150": -0.88, "H151": 0.79, "F152": -0.79, "H153": 0.46}, "gap_eV": {"r²SCAN+rVV10": 4.64, "HSE06-D3(BJ)": 5.05}, "dipole_e_Å": -1.13}, {"state": "the surface after the step", "is": "a minimum", "lengths_Å": {"Si85–F150": 1.6, "N94–H153": 1.02, "Si85–N94": 2.88}, "stiff_vibrations_per_cm": [3446, 3500], "bonded_neighbours_Å": {"Si85": "F149 1.60, F150 1.60, N99 1.69, N79 1.70", "N94": "H153 1.02, Si91 1.71, Si88 1.72", "F150": "Si85 1.60", "H153": "N94 1.02"}, "bader_charges_e": {"Si85": 3.19, "N94": -2.0, "F150": -0.87, "H153": 0.47}, "gap_eV": {"r²SCAN+rVV10": 4.64, "HSE06-D3(BJ)": 5.02}, "band_edges_from_the_vacuum_eV": {"r²SCAN+rVV10": {"highest_filled": -6.57, "lowest_empty": -1.93}, "HSE06-D3(BJ)": {"highest_filled": -7.22, "lowest_empty": -2.2}}, "dipole_e_Å": -1.18}, {"state": "the leaving gas", "is": "a molecule of HF", "lengths_Å": {"F152–H151": 0.92}, "stiff_vibrations_per_cm": [4052], "bonded_neighbours_Å": {"H151": "F152 0.92", "F152": "H151 0.92"}, "bader_charges_e": {"H151": 0.77, "F152": -0.77}, "homo_lumo_gap_eV": {"r²SCAN+rVV10": 9.72, "HSE06-D3(BJ)": 10.72}}]}, "structures": {"about": "Positions in Å of the reacting groups and the atoms that hold them, with the vacuum along +z. The minima and saddles are r²SCAN+rVV10's. The slab is periodic in its plane, so two bonded atoms may be printed a cell apart.", "the path's start": "N79 1.99 1.40 11.53; Si85 1.53 2.22 12.97; Si88 3.90 4.03 13.01; Si91 1.13 5.17 13.01; N94 2.19 3.80 13.24; N99 -0.14 2.39 12.94; F149 2.06 1.38 14.22; F150 -0.34 2.43 15.86; H151 0.49 2.85 16.02; F152 1.94 3.55 16.03; H153 2.11 3.75 15.11", "saddle 1": "N79 1.97 1.41 11.58; Si85 1.49 2.13 13.12; Si88 3.97 4.04 13.01; Si91 1.11 5.20 13.03; N94 2.20 3.79 13.37; N99 -0.16 2.40 12.88; F149 2.41 1.25 14.10; F150 0.57 2.30 15.18; H151 1.42 2.99 15.77; F152 2.24 3.64 15.94; H153 2.25 3.83 14.47", "saddle 2": "N79 1.90 1.35 11.60; Si85 1.43 1.94 13.19; Si88 3.96 4.02 13.01; Si91 1.10 5.14 13.01; N94 2.20 3.73 13.40; N99 -0.11 2.64 12.82; F149 2.74 1.36 14.05; F150 0.60 1.09 14.46; H151 1.23 1.99 15.85; F152 1.54 2.82 16.16; H153 2.21 3.78 14.44", "the path's end": "N79 1.85 1.22 11.55; Si85 1.02 1.38 13.02; Si88 3.96 4.04 13.05; Si91 1.15 5.23 13.04; N94 2.27 3.98 13.36; N99 -0.15 2.57 12.88; F149 1.95 1.46 14.34; F150 0.13 0.12 13.46; H151 0.75 1.19 15.78; F152 -0.13 1.35 16.06; H153 2.09 3.56 14.26"}, "notes_on_the_results": {"doubts": ["The crystal's own narrow channels run straight through the slab, to its held back. Its lowest empty level lies at its back."]}, "run_times": ["search for the lowest product with the learned potential PET-MAD and D3(BJ), 2 runs (151 to 153 atoms): 900 to 1,055 s each on 16 vCPUs (AMD EPYC).", "search for the step's paths with the learned potential PET-MAD and D3(BJ) (153 atoms): 12,939 s on 16 vCPUs (AMD EPYC).", "starts for a second search with the learned potential PET-MAD and D3(BJ) (153 atoms): 437 s on 8 vCPUs (AMD EPYC).", "searches for saddles and their ends with a learned potential, and not DFT (153 atoms): 204 s on one shared H100.", "single points on a second search's paths with the learned potential PET-MAD and D3(BJ) (153 atoms): 426 s on 4 vCPUs (AMD EPYC).", "first guesses at the step's saddles with the learned potential PET-MAD and D3(BJ) (151 atoms): 321 s on 16 vCPUs (AMD EPYC).", "relaxations with a learned potential, and not DFT (151 atoms): 40 s on one shared H100.", "checks of the proposed structures with the learned potential PET-MAD and D3(BJ) (151 atoms): 35 s on 8 vCPUs (AMD EPYC).", "search for adsorbed complexes with the learned potential PET-MAD and D3(BJ), 2 runs (153 atoms): 655 to 675 s each on 16 vCPUs (Intel Xeon).", "single points of a molecule or a capped cluster in HSE06-D3(BJ), ωB97M-V, r²SCAN+rVV10, in a triple-zeta basis, in PySCF, 8 runs (2 to 21 atoms): 9 to 348 s each on 8 vCPUs (AMD EPYC).", "CCSD(T) of a molecule or a capped cluster in a triple-zeta basis, with MP2 in a quadruple-zeta one, in PySCF, 6 runs (17 to 21 atoms): 196 to 1,193 s each on 16 vCPUs (AMD EPYC, Intel Xeon).", "CCSD(T) of a molecule or a capped cluster in a triple-zeta basis, with MP2 in a quadruple-zeta one, in PySCF, 2 runs (2 atoms): 4 to 10 s each on 8 vCPUs (AMD EPYC)."]}